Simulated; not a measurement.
{"formula": "K2Tl2P2S6", "space_group": "C2/m", "property": "refractive index and optical absorption", "method": {"name": "r²SCAN+rVV10 by independent particles, moved to HSE06's gap, without excitons, local fields, phonons or spin–orbit coupling", "program": "dft", "known_error": "In our tests on 54 crystals with direct gaps over 1.2 eV, it missed the refractive index measured below the gap by 3% on average, while Abbe numbers were about a quarter too high, and absorption near the edge was often only half the measured."}, "notes": ["Local fields, which are strong in a molecule or a molecular ion, would lower the index most along its bonds, and can halve the birefringence. If p, d or f levels of Tl form a band edge, spin–orbit coupling mixes them, which can brighten a weak or forbidden transition, though not one that parity forbids, and can shrink the spread between polarisations.", "The onsets share the error of HSE06's gap. In our tests on 56 compounds of Tl, Pb or Bi, HSE06 without spin–orbit coupling missed the measured gap by 0.5 eV on average, and was usually too wide.", "The remaining notes are on the crystal's structure and ground state.", "The gap in r²SCAN+rVV10 is typically 20 to 30% too narrow, by our tests.", "With spin–orbit coupling a gap in r²SCAN+rVV10 is usually too narrow, so it needn't be nearer the real one than the gap without."], "caution": "Some of these results are doubtful; see the notes after them.", "structure": {"cell": {"a": 11.005, "b": 7.781, "c": 8.027, "beta": 109.02}, "sites": [["K", "4i", 0.1356, 0, 0.4091], ["Tl", "4g", 0, 0.2319, 0], ["P", "4i", 0.4551, 0, 0.351], ["S", "4i", 0.3903, 0, 0.7377], ["S", "8j", 0.1502, 0.2834, 0.7173]], "relaxed_in": "r²SCAN+rVV10", "starting_structure": "a calculated one from the Alexandria database"}, "values": {"refractive_index_at_long_wavelengths": 2.24, "electronic_permittivity": 5.04, "refractive_index_at_589_nm": 2.36, "refractive_index_at_589_nm_by_polarisation": {"nearly perpendicular to the bc plane": 2.28, "at 8° from c": 2.34, "along b": 2.46}, "birefringence_at_long_wavelengths": 0.138, "birefringence_at_589_nm": 0.176, "abbe_number": 14, "onset_of_direct_absorption_at_1_per_μm_eV": 3.43, "onset_above_band_gap_eV": 0.23, "onset_of_direct_absorption_at_10_per_μm_eV": 3.86, "direct_absorption_at_589_nm_per_μm": 0, "efficiency_of_an_ideal_solar_cell_0.5_μm_thick_by_direct_absorption_percent": 1.6}, "ground_state": {"method": "r²SCAN+rVV10", "program": "dft", "energy_above_hull_meV_per_atom": 47, "magnetic_order": "none"}, "notes_on_the_results": {"notes": ["Every transition is moved up by 0.61 eV, which makes the least direct gap 3.30 eV, as in HSE06. The band gap in HSE06 is 3.20 eV, and without phonons nothing is absorbed between the two.", "The transition across r²SCAN+rVV10's least direct gap, at Γ, is weak: its Kane energy 2|p|²/m is 0.52 eV, as a mean over polarisations. The first transition at that point whose mean Kane energy is 1 eV or more lies 0.95 eV higher.", "Some polarisation reaches 1 per μm at 3.35 eV, and at 3.76 eV all of them do, a spread of 0.41 eV. The first polarisation lies along b and the last at 29° from c, 90° apart.", "Up to 10 eV, the mean ε₂, smoothed by 0.1 eV, has peaks of 9.5 at 5.7 eV and 5.6 at 8.0 eV.", "Spin–orbit coupling, which is left out, narrows the least direct gap by 0.17 eV, and may move the onsets by as much."]}, "run_times": {"this_property": ["HSE06 single point with band energies (12 atoms, 30 k-points, bands at 8 k-points): 29 s on 16 vCPUs (Intel Xeon).", "r²SCAN+rVV10 single point with independent-particle optics (12 atoms, 48 k-points, 104 bands, k·p interpolation between the k-points): 29 s on 4 vCPUs (AMD EPYC).", "r²SCAN+rVV10 single point with independent-particle optics (12 atoms, 48 k-points, 1 k-point for the optics, 26 empty bands): 20 s on 4 vCPUs (AMD EPYC).", "Together these used 11 vCPU-minutes."]}}